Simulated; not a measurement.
{"formula": "Pd5TlTe", "space_group": "P4/mmm", "property": "orbital make-up of the electronic states", "method": {"name": "r²SCAN, with Löwdin's projections of the states", "program": "our DFT code", "known_error": "In our tests on 61 crystals, our DFT code and VASP agreed within 0.05 eV on a centre and 1 point on a share nine times in ten, but another choice of orbitals often changes a share by 10 to 60% of itself, and typically moves a centre by 0.1 eV, or by 0.3 for an early metal's d and 0.7 for a metal's p."}, "notes": ["Our DFT code projects the states on free atoms' orbitals, made orthogonal by Löwdin's method, and our own script averages over energy, so counts and shares are approximate.", "A shell's centre is the mean energy of the middle 80% of its filled states, over all its element's atoms, and its marks are the means around their 10% and 90% points. Its count includes its share of the bonds, so a formally empty shell has one too.", "Energies are from the Fermi level, and states are counted down to −12 eV, or −17 for Tl 6s, Tl 6p, Te 5s and Te 5p. A shell may have gaps between its marks, so its centre is a mean and needn't be a level. Weight in a distant band can pull a mark far out, and the centre too.", "Densities of states are of both spins, and are converged to about 5%, except beside narrow peaks and in dips. Those at the Fermi level are averaged over about 0.1 eV, so beside a steep edge they take in its tail.", "The rest of the states lies in shells that aren't named, such as most elements' outer s, or in no orbital, as between the atoms. Most metals' empty p shells aren't projected on, so their neighbours' counts and shares take in part of that weight.", "These states are calculated without spin–orbit coupling, which would split Te 5p and Tl 6p."], "values": {"filled_shells": {"Pd 4d": {"electrons_per_atom": 9.3, "centre_eV": -3.01, "lower_mark_eV": -4.8, "upper_mark_eV": -1.5}, "Tl 6s": {"electrons_per_atom": 1.3, "centre_eV": -7.37, "lower_mark_eV": -8.8, "upper_mark_eV": -1.6}, "Tl 6p": {"electrons_per_atom": 1.9, "centre_eV": -3.8, "lower_mark_eV": -5.9, "upper_mark_eV": -1.3}, "Te 5s": {"electrons_per_atom": 1.7, "centre_eV": -13.2, "lower_mark_eV": -13.6, "upper_mark_eV": -7.4}, "Te 5p": {"electrons_per_atom": 4.0, "centre_eV": -5.14, "lower_mark_eV": -6.6, "upper_mark_eV": -1.1}}, "states_at_the_fermi_level_per_eV_per_atom": 0.38, "mean_states_per_eV_per_atom_in_ranges_from_the_fermi_level": {"−1.5 to 0 eV": 0.54, "−0.3 to 0 eV": 0.29, "0 to 0.3 eV": 0.53, "0 to 1.5 eV": 0.43}, "shares_at_the_fermi_level_percent": {"Pd 4d": 55, "Te 5p": 18, "Tl 6p": 12, "Te 5s": 3, "Tl 6s": 1, "the rest": 12}, "states_at_the_fermi_level_per_eV_per_atom_of_its_element": {"Pd 4d": 0.29, "Tl 6s": 0.035, "Tl 6p": 0.31, "Te 5s": 0.086, "Te 5p": 0.47}}, "structure": {"cell": {"a": 4.118, "c": 7.378}, "sites": [["Pd", "1a", 0, 0, 0], ["Pd", "4i", 0, 0.5, 0.2705], ["Tl", "1c", 0.5, 0.5, 0], ["Te", "1b", 0, 0, 0.5]], "relaxed_in": "r²SCAN", "starting_structure": "a calculated one from the Alexandria database"}, "ground_state": {"method": "r²SCAN", "program": "our DFT code", "energy_above_hull_meV_per_atom": 0, "magnetic_order": "none"}, "notes_on_the_results": {"notes": ["Within 1.5 eV of the Fermi level the density of states, per eV and atom and averaged over about 0.1 eV, is highest (1.49) at the lower end of that range. Within 1.5 eV of the Fermi level it is lowest (0.16) at −0.65 eV."]}, "run_times": {"this_property": ["Our DFT code, r²SCAN single point with density of states (7 atoms, 405 k-points, 2,304-point k-mesh for the density of states): 56 s on 4 vCPUs (Intel Xeon)."]}}